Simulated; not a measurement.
{"material": "amorphous Al₆₆Nb₂₇Hf₇ oxide", "nominal_atomic_percent": {"Al": 23.53, "Hf": 2.5, "Nb": 9.63, "O": 64.35}, "how_its_cells_were_made": "The learned potential PET-MAD-S 1.6 cooled 6 melts of about 100 atoms (starting temperature 3500 to 3700 K) at 77 to 81 K/ps, with its pressure corrected to DFT's, to 45% of their starting temperature, and then to 300 K in a few ps. VASP, in r²SCAN+rVV10 without spin, then relaxed each glass's atoms and volume at 0 K. Springs kept the hot anions from pairing. So fast a quench leaves more disorder than a real glass has, and the composition may really crystallise or unmix.", "cell": "Number 4 of 6. One cell's values scatter about the glass's.", "atoms_in_the_cell": {"Al": 23, "Hf": 3, "Nb": 9, "O": 63}, "structure": {"method": "A learned potential's quench, last relaxed in r²SCAN+rVV10 by our DFT code.", "cubic_cell_side_angstrom": 10.348, "positions_angstrom": {"Al": [[9.73, 8.81, 4.28], [1.68, 10.27, 7.75], [4.1, 4.0, 0.51], [2.02, 4.03, 6.5], [1.77, 2.47, 9.98], [6.75, 7.36, 3.39], [4.85, 3.77, 6.45], [7.41, 9.97, 5.16], [10.04, 1.89, 7.72], [1.46, 4.96, 3.9], [0.12, 6.68, 5.9], [8.66, 1.6, 3.8], [9.52, 9.76, 9.65], [8.49, 8.4, 7.26], [5.07, 6.42, 10.19], [1.29, 5.48, 0.97], [9.23, 4.22, 5.76], [3.48, 0.92, 0.93], [6.85, 6.09, 5.93], [4.04, 1.74, 8.15], [1.75, 7.73, 3.23], [6.44, 4.05, 8.62], [0.59, 0.44, 2.13]], "Hf": [[5.65, 8.96, 7.7], [8.53, 4.66, 2.78], [4.7, 5.32, 3.26]], "Nb": [[5.49, 2.11, 3.34], [2.18, 1.73, 5.06], [8.0, 2.16, 0.78], [9.92, 4.66, 8.64], [3.88, 9.51, 5.28], [2.16, 8.41, 0.01], [3.02, 6.73, 7.72], [6.65, 9.38, 0.93], [8.47, 6.83, 0.02]], "O": [[0.61, 4.91, 5.48], [9.12, 8.17, 8.89], [9.19, 3.21, 4.31], [6.05, 9.64, 9.55], [4.7, 3.55, 2.15], [3.99, 8.06, 6.58], [0.85, 2.35, 6.41], [5.71, 9.37, 5.24], [2.39, 3.59, 4.58], [0.39, 7.12, 4.19], [6.91, 2.95, 9.93], [9.0, 3.74, 1.05], [0.64, 9.49, 0.29], [6.71, 5.68, 2.66], [5.84, 8.4, 2.29], [8.68, 0.91, 9.9], [6.63, 7.15, 0.14], [5.06, 4.78, 9.53], [0.16, 2.8, 9.22], [5.16, 3.65, 4.63], [8.45, 8.9, 0.74], [4.66, 7.46, 8.82], [0.59, 9.22, 2.98], [2.09, 10.27, 6.04], [8.24, 5.48, 4.94], [8.85, 6.51, 1.76], [9.35, 1.2, 2.2], [10.34, 5.83, 10.09], [8.96, 3.26, 7.28], [5.48, 2.73, 7.79], [7.51, 9.85, 6.98], [1.59, 7.09, 6.71], [9.14, 0.18, 4.76], [4.26, 5.83, 1.29], [1.37, 4.7, 8.02], [6.3, 4.79, 6.94], [1.75, 1.34, 1.03], [3.51, 9.52, 0.6], [2.18, 8.78, 8.51], [3.93, 2.24, 10.13], [3.57, 5.17, 6.7], [5.69, 6.59, 4.66], [9.46, 5.76, 7.15], [7.04, 7.41, 7.07], [2.29, 1.31, 8.65], [4.04, 1.13, 4.78], [7.98, 5.25, 9.25], [2.8, 6.07, 3.63], [3.31, 2.75, 6.75], [0.5, 4.86, 2.47], [6.67, 0.79, 1.57], [6.92, 1.19, 4.35], [7.24, 2.95, 2.64], [1.69, 7.18, 1.51], [2.26, 4.07, 0.39], [4.35, 1.03, 2.4], [1.33, 1.26, 3.57], [9.67, 8.26, 6.04], [7.93, 8.46, 4.06], [2.46, 6.57, 9.59], [10.29, 0.16, 8.06], [3.12, 8.73, 3.83], [4.4, 0.14, 7.44]]}}, "density": {"method": "The volume that VASP's r²SCAN+rVV10 gave after the learned potential's quench.", "known_error": "It was 4% from the measured density (root mean square) in 45 oxide glasses and dense films.", "g_per_cm3": 4.5}, "thermal_conductivity": {"method": "Calculated by the harmonic theory of Allen and Feldman, in r²SCAN+rVV10 without spin, by our plane-wave PAW DFT code. That relaxed the cell's atoms again at its volume, to 0.003 eV/Å, and found its force constants by perturbation theory, at 500 eV and Γ. They were interpolated to 4×4×4 wavevectors, with the long-ranged forces of the Born charges. A mode's diffusivity sums its couplings to the others by the heat flux, and we gave that sum's delta function a Gaussian's standard deviation of 1.4 meV, which is four spacings of the lower half of the modes. The modes have Bose–Einstein statistics, and the structure is frozen at every temperature. Anharmonicity, the long free paths of sound waves, any electrons' heat and a film's interfaces are left out.", "known_error": "It usually reads low, and it failed its check on films. For about 55 bulk oxide glasses at room temperature, it gave a median 0.8 of the measured value, and 0.65 to 1.1 for eight in ten. About a quarter of those were measured as diffusivities, which we multiplied by our own heat capacities. For 19 oxide and nitride films the median was 0.8 too, but that range was 0.5 to 1.6, and it predicted the changes between one laboratory's films no better than assuming none. In–Zn and In–Ga–Zn oxides read 0.45 to 0.75, and no oxide of Hf or Zr could be checked. Other temperatures are nearly unchecked, and the cold values can be much lower still, as Si₃N₄'s was at 100 K.", "at_300_k_w_per_m_k": 1.1, "along_x_y_and_z_at_300_k_w_per_m_k": [1.04, 1.19, 1.08], "by_temperature_w_per_m_k": {"100 K": 0.445, "150 K": 0.68, "200 K": 0.864, "250 K": 1.0, "300 K": 1.1, "400 K": 1.24, "500 K": 1.31, "600 K": 1.36}}, "dielectric_response": {"method": "Perturbation theory in r²SCAN+rVV10 by our DFT code, on a shifted 2×2×2 mesh, with the ions' part from the harmonic modes at Γ. One soft mode can dominate that part in a cell.", "known_error": "These weren't themselves checked against measurements. In 356 oxide cells both constants were a median 2% above those of a method in VASP, whose static constant erred by about 25% against measured oxides. That one was 1.6 to 1.8 times too high for five of nine films with much La or Zr, and only 0.4 to 0.6 of the four highest measured constants, those of Nb₂O₅, SrTa₂O₆, LaLuO₃ and a bismuth borate.", "electronic_dielectric_constant": 3.66, "static_dielectric_constant": 15.5, "mean_born_charges_e": {"Al": 3.05, "Hf": 4.82, "Nb": 5.31, "O": -2.1}}, "run_times": ["r²SCAN+rVV10 relaxation, perturbation theory with a field and Allen–Feldman sums in our DFT code (98 atoms): 382 s on 16 vCPUs (AMD EPYC)."]}